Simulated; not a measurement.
{"formula": "CsP2AtO8", "space_group": "C2/m", "property": "refractive index and optical absorption", "method": {"name": "r²SCAN by independent particles, moved to HSE06's gap, without excitons, local fields, phonons or spin–orbit coupling", "program": "dft", "known_error": "In our tests on 54 crystals with direct gaps over 1.2 eV, it missed the refractive index measured below the gap by 3% on average, while Abbe numbers were about a quarter too high, and absorption near the edge was often only half the measured."}, "notes": ["If p, d or f levels of At form a band edge, spin–orbit coupling mixes them, which can brighten a weak or forbidden transition, though not one that parity forbids, and can shrink the spread between polarisations.", "The onsets share the error of HSE06's gap. We have no test against measurement on compounds of Po or At, and in our tests on 56 of Tl, Pb or Bi, HSE06 without spin–orbit coupling missed the measured gap by 0.5 eV on average, and was usually too wide.", "Coordinates of k are in the reciprocal axes of the conventional cell.", "The remaining notes are on the crystal's structure and ground state.", "Nearly all the compounds of At from which the hull is built are copies of like elements' compounds, so a missing competing phase is likelier than usual.", "Spin–orbit coupling, left out unless a result names it, is strong in At. In our r²SCAN tests it raised four astatides' formation energies by 0.2 eV per At atom, lowered KAtF₄'s by as much, and narrowed the astatides' gaps by up to 0.9 eV.", "The gap in r²SCAN is typically 20 to 30% too narrow, by our tests.", "With spin–orbit coupling a gap in r²SCAN is usually too narrow, so it needn't be nearer the real one than the gap without."], "caution": "Some of these results are doubtful; see the notes after them.", "structure": {"cell": {"a": 8.474, "b": 5.417, "c": 9.023, "beta": 95.99}, "sites": [["Cs", "2a", 0, 0, 0], ["P", "4i", 0.3754, 0, 0.6923], ["At", "2c", 0, 0, 0.5], ["O", "4i", 0.2502, 0, 0.5518], ["O", "4i", 0.3134, 0, 0.8394], ["O", "8j", 0.0173, 0.2682, 0.3273]], "relaxed_in": "r²SCAN", "starting_structure": "a guess, made by putting other elements into another crystal's structure, with its cell estimated from like compounds, by learned potentials and a fit to DFT's volumes"}, "values": {"refractive_index_at_long_wavelengths": 1.8, "electronic_permittivity": 3.25, "refractive_index_at_589_nm": 1.85, "refractive_index_at_589_nm_by_polarisation": {"at 30° from a": 1.8, "along b": 1.85, "at 24° from c": 1.89}, "birefringence_at_long_wavelengths": 0.073, "birefringence_at_589_nm": 0.088, "abbe_number": 23, "onset_of_direct_absorption_at_1_per_μm_eV": 4.56, "onset_above_band_gap_eV": 0.13, "onset_of_direct_absorption_at_10_per_μm_eV": 4.74, "direct_absorption_at_589_nm_per_μm": 0, "efficiency_of_an_ideal_solar_cell_0.5_μm_thick_by_direct_absorption_percent": 0.0}, "ground_state": {"method": "r²SCAN", "program": "dft", "energy_above_hull_meV_per_atom": 0, "magnetic_order": "none"}, "notes_on_the_results": {"notes": ["Every transition is moved up by 0.82 eV, which makes the least direct gap 4.55 eV, as in HSE06. The band gap in HSE06 is 4.43 eV, and without phonons nothing is absorbed between the two.", "The transition across r²SCAN's least direct gap, at the zone-boundary point k = (0, 0, 0.5), is weak: its Kane energy 2|p|²/m is 0.83 eV, as a mean over polarisations. The first transition at that point whose mean Kane energy is 1 eV or more lies 1.11 eV higher.", "Some polarisation reaches 1 per μm at 4.55 eV, and at 4.76 eV all of them do, a spread of 0.21 eV. The first polarisation lies at 7° from c and the last at 26° from a, 78° apart.", "Up to 12 eV, the mean ε₂, smoothed by 0.1 eV, has peaks of 3.8 at 5.3 eV, 2.4 at 6.3 eV, 2.7 at 7.4 eV and 2.1 at 10.7 eV.", "Spin–orbit coupling, which is left out, narrows the least direct gap by 1.63 eV, and may move the onsets by as much. A solar cell's efficiency could be far from this one."]}, "run_times": {"this_property": ["HSE06 single point with band energies (12 atoms, 30 k-points, bands at 6 k-points): 19 s on 16 vCPUs (Intel Xeon).", "r²SCAN single point with independent-particle optics, 2 runs (12 atoms, 75 k-points): 11 s (1 k-point for the optics, 24 empty bands) and 3.7 min (42 empty bands, k·p interpolation between the k-points) on 4 vCPUs (AMD EPYC).", "Together these used 21 vCPU-minutes."]}}